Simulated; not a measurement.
{"formula": "CrTiVSe4", "space_group": "Cm", "property": "infrared spectrum", "method": {"name": "r²SCAN, from the harmonic vibrations at Γ and the Born charges, with those charges from Berry phases, and with the electronic permittivity in PBEsol+U (U = 2.8 eV on Cr, 4 eV on Ti and 2.4 eV on V)", "program": "dft", "known_error": "In our tests of r²SCAN on 200 measured infrared and Raman lines of 41 crystals, half of the frequencies were within 1.6% and nine in ten within 7%, soft ones worst, but no intensity was compared with a measurement; none of those tests was on a magnet."}, "notes": ["By symmetry, the optical modes are 12A′ + 6A″, seen in both Raman and infrared spectra.", "Only a few kinds of bond are examined in naming a mode's motion, so it may also stretch others.", "The lines are at their harmonic, transverse frequencies. Stability away from Γ wasn't calculated. Intensities are areas, averaged over directions and for a mole of the formula as it's written. A relative one has the largest as 100. Brackets give the direction of the field that is absorbed. Only the main shares of the kinetic energy are given.", "The remaining notes are on the crystal's structure and ground state.", "r²SCAN can choose the wrong magnetic order, or give one to a crystal that really has none."], "caution": "The crystal's structure or ground state is in some doubt; see the notes after the results.", "structure": {"cell": {"a": 13.449, "b": 3.649, "c": 6.382, "beta": 117.01}, "sites": [["Cr", "2a", 0, 0, 0], ["Ti", "2a", 0.4848, 0, 0.4303], ["V", "2a", 0.742, 0, 0.7253], ["Se", "2a", 0.1095, 0, 0.7518], ["Se", "2a", 0.3799, 0, 0.7032], ["Se", "2a", 0.6237, 0, 0.2631], ["Se", "2a", 0.861, 0, 0.1708]], "relaxed_in": "r²SCAN", "starting_structure": "a calculated one, made by putting other elements into a structure from the Materials Project or the Crystallography Open Database and relaxing it with the learned potential PET-OMat"}, "values": {"infrared_active_lines": 18, "strongest_line_cm-1": null}, "ground_state": {"method": "r²SCAN", "program": "dft", "energy_above_hull_meV_per_atom": 26, "magnetic_order": "antiferromagnetic"}, "notes_on_the_results": {"notes": ["HSE06 gave no electronic permittivity. The electrons, or their response, did not reach self-consistency. So PBEsol stood in for HSE06, with a U of 2.8 eV on Cr, 4 eV on Ti and 2.4 eV on V. In our tests PBEsol+U's value was 8 to 34% above HSE06's in seven magnets, and 81% in one with a narrow gap, so it doesn't compare well with another crystal's in HSE06. In r²SCAN the gap is only 0.27 eV, under the 0.3 eV that we ask of an infrared spectrum. So the spectrum's numbers are only as calculated, and none but the number of lines counts as a value.", "The Born charges, as means over directions and each element's atoms, are 2.46 for Cr, 2.85 for Ti, 0.58 for V and −1.47 for Se. A line's dipole needn't follow from the mean Born charges, since their principal values run from 1.95 to 3.34 for Cr, from 2.21 to 3.66 for Ti, from 0.35 to 0.96 for V and from −2.69 to −0.23 for Se.", "The remaining notes are on the crystal's structure and ground state.", "Against the structure on which the magnetic orders were first compared, the lowest one's relaxation shifts atoms by up to 0.10 Å.", "Calculated moments can open a gap as narrow as this crystal's in one that is really a metal, as r²SCAN's do in TaSe₂, though a real gap may also be wider."]}, "run_times": {"this_property": ["r²SCAN finite-difference Γ-point phonons with their ground state (14 atoms, 160 k-points, spin-polarised): 14 min on 16 vCPUs (AMD EPYC).", "r²SCAN single point with Berry-phase polarisation, 15 runs (14 atoms, 10×10×10 k-mesh, spin-polarised): 2.0 to 7.2 min each on 16 vCPUs, summing to 50 min.", "r²SCAN single point with Berry-phase polarisation, 14 runs (14 atoms, 10×10×10 k-mesh, spin-polarised): 3.1 to 8.7 min each on 32 vCPUs, summing to 67 min.", "HSE06 single point (14 atoms, 36 k-points, spin-polarised): 50 s on 16 vCPUs (AMD EPYC).", "HSE06 DFPT permittivity and Born charges with their ground state, stopped by an error, 2 runs (14 atoms, 36 k-points, spin-polarised): 26 to 29 min each on 32 vCPUs (Intel Xeon).", "PBEsol+U single point, 4 runs (14 atoms, spin-polarised): from 9 s (20 k-points, light settings) to 23 s (40 k-points) on 4 vCPUs (AMD EPYC), summing to 70 s.", "PBEsol+U single point (14 atoms, 160 k-points, spin-polarised): 20 s on 16 vCPUs (AMD EPYC).", "PBEsol+U search for the lowest filling of the orbitals, 2 runs (14 atoms, 15 k-points, spin-polarised, light settings): 9 s to 2.4 min each on 4 vCPUs (AMD EPYC).", "PBEsol+U single point with band energies, 3 runs (14 atoms, 160 k-points, spin-polarised): from 22 s (bands at 20 k-points) to 46 s (bands at 127 k-points) on 16 vCPUs, summing to 94 s.", "PBEsol+U DFPT permittivity and Born charges with their ground state (14 atoms, 160 k-points, spin-polarised): 35 min on 32 vCPUs (Intel Xeon).", "Together these used 102 vCPU-hours."]}}